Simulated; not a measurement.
{"material": "monolayer SnSe₂ on As(0001)", "family": "contacts to monolayer semiconductors", "design": {"channel": "SnSe2", "contact": "As", "face": null}, "system": "monolayer SnSe₂ on As(0001)", "channel": "SnSe₂", "contact": "As", "contact_structure": "arsenic type", "contact_face": "(0001)", "method": "One unstrained sheet on a slab of the contact, relaxed in r²SCAN+rVV10 by our DFT code, with 0.1 eV of Gaussian smearing, from a structure that the learned potential PET-MAD had chosen and relaxed. The free sheet's HSE06 band edges, with spin–orbit shifts from r²SCAN in VASP, are placed by the electrostatic potential at the sheet's innermost atoms. The values are the cells' weighted mean.", "check_against_measurements": {"summary": "Against published spectra of 18 monolayers on clean conductors (such as those of Bruix et al.), hole barriers were 0.20 eV off (root mean square, and 0.64 at worst), and the change from one channel to another 0.13 eV off, while three monolayer transistors' electron barriers (Xing et al. and Liu et al.) were 0.16 to 0.63 eV under the calculated ones. The change from one contact to another is much less sure: in those spectra it was 0.23 eV off, no better than predicting no change (0.20), and in devices, mostly of thicker flakes that were calculated as one sheet, it was 0.34 eV off against 0.42, a gain that rests on one laboratory's series, with only 5 of 14 large calculated changes measured at half their size or more. One more measured contact gave no result, as its relaxation didn't settle. A later comparison, with one spectrum each of MoSSe, WSSe, PtTe₂, phosphorene, arsenene and PbI₂ (such as that of Sakano et al.), was worse: their hole barriers were 0.38 eV off (0.73 for phosphorene), and a change of channel 0.41 eV, against 0.73 for predicting none. Beyond those, only the dichalcogenides of Mo and W, PtSe₂, InSe and GaSe were compared. The other properties, the metallic compounds and most of the other contacts weren't.", "properties": {"electron barrier": {"bar": "missed, with an error of 0.23 eV in a change of contact in spectra, against 0.20 for predicting no change, though it met the bar in devices and, over all the spectra, for a change of channel", "least_change_taken_as_resolved": "0.45 eV"}, "hole barrier": {"bar": "missed, with an error of 0.23 eV in a change of contact in spectra, against 0.20 for predicting no change, though it met the bar in devices and, over all the spectra, for a change of channel", "least_change_taken_as_resolved": "0.45 eV"}}, "failed": {"a barrier's change between two contacts, against spectra": "an error in a change of 0.23 eV, against a bar of 0.40 and 0.20 for predicting no change, though it beat that against devices"}}, "limits": "This is an ideal, clean and static contact to an undoped sheet, unlike a metal that is evaporated straight onto one. The free sheet's edges are moved rigidly, which leaves out the contact's screening of the gap and the mixing of their states. Barriers read from transistors can be far lower. Only pure Fe, Co and Ni have spin, and no charge density wave is looked for, though a contact's free top layer can relax into one. The sheet can shift one thin slab's work function by up to about 0.3 eV.", "definitions": "The electron barrier is the sheet's conduction edge less the Fermi level, and the hole barrier the Fermi level less its valence edge. The spacing is between the two facing planes of atoms. The work of separation parts the two without letting either relax.", "free_sheet": {"structure": "1T", "lattice_A": [3.816, 3.816], "ionisation_energy_eV": 6.482, "electron_affinity_eV": 5.047}, "values": {"electron_barrier_eV": 0.06, "hole_barrier_eV": 1.375, "work_function_of_slab_underside_eV": 4.613, "vacuum_level_change_on_adding_sheet_eV": 0.488, "rigid_work_of_separation_J_per_m2": 0.388, "spacing_between_outer_planes_A": 2.699}, "cells": [{"contact_thickness": "6 planes", "contact_strains": [0.0152, 0.0152], "area_A2": 12.61, "weight": 0.5, "values": {"electron_barrier_eV": 0.063, "hole_barrier_eV": 1.372, "work_function_of_slab_underside_eV": 4.627, "vacuum_level_change_on_adding_sheet_eV": 0.478, "rigid_work_of_separation_J_per_m2": 0.378, "spacing_between_outer_planes_A": 2.706}, "largest_force_eV_per_A": 0.002, "structure_from_learned_potential": {"cell_A": [[3.816, 0.0, 0.0], [-1.908, 3.305, 0.0], [0.0, 0.0, 28.643]], "symbols": ["Sn", "Se", "Se", "As", "As", "As", "As", "As", "As"], "positions_A": [[1.897, 1.094, 20.076], [1.897, 3.297, 21.643], [3.802, 2.198, 18.484], [-0.006, -0.006, 15.568], [1.902, 1.095, 14.292], [0.0, 2.203, 11.916], [-1.908, 3.305, 10.642], [1.908, 1.102, 8.279], [0.0, 2.203, 7.0]]}, "structure_after_dft": {"cell_A": [[3.816, 0.0, 0.0], [-1.908, 3.305, 0.0], [0.0, 0.0, 28.643]], "symbols": ["Sn", "Se", "Se", "As", "As", "As", "As", "As", "As"], "positions_A": [[1.905, 1.1, 19.842], [1.905, 3.304, 21.414], [3.813, 2.202, 18.242], [-0.001, -0.0, 15.536], [1.908, 1.101, 14.266], [0.0, 2.203, 12.029], [-1.908, 3.305, 10.772], [1.908, 1.102, 8.544], [0.0, 2.203, 7.271]]}}, {"contact_thickness": "8 planes", "contact_strains": [0.0152, 0.0152], "area_A2": 12.61, "weight": 0.5, "values": {"electron_barrier_eV": 0.057, "hole_barrier_eV": 1.378, "work_function_of_slab_underside_eV": 4.6, "vacuum_level_change_on_adding_sheet_eV": 0.498, "rigid_work_of_separation_J_per_m2": 0.398, "spacing_between_outer_planes_A": 2.691}, "largest_force_eV_per_A": 0.006, "structure_from_learned_potential": {"cell_A": [[3.816, 0.0, 0.0], [-1.908, 3.305, 0.0], [0.0, 0.0, 32.393]], "symbols": ["Sn", "Se", "Se", "As", "As", "As", "As", "As", "As", "As", "As"], "positions_A": [[1.901, 1.096, 23.827], [1.899, 3.299, 25.393], [3.809, 2.199, 22.234], [-0.003, -0.006, 19.322], [1.905, 1.094, 18.045], [0.0, 2.203, 15.685], [-1.908, 3.305, 14.408], [1.908, 1.102, 11.936], [0.0, 2.203, 10.665], [-1.908, 3.305, 8.281], [1.908, 1.102, 7.0]]}, "structure_after_dft": {"cell_A": [[3.816, 0.0, 0.0], [-1.908, 3.305, 0.0], [0.0, 0.0, 32.393]], "symbols": ["Sn", "Se", "Se", "As", "As", "As", "As", "As", "As", "As", "As"], "positions_A": [[1.907, 1.101, 23.479], [1.907, 3.304, 25.051], [3.815, 2.202, 21.878], [-0.0, -0.0, 19.186], [1.908, 1.102, 17.916], [0.0, 2.203, 15.667], [-1.908, 3.305, 14.411], [1.908, 1.102, 12.194], [0.0, 2.203, 10.939], [-1.908, 3.305, 8.685], [1.908, 1.102, 7.411]]}}], "notes_on_the_results": {"notes": ["in the slab's own method the sheet's conduction edge lies at −0.13 eV from the Fermi level, so with 0.1 eV of smearing electrons enter that band and hold the Fermi level there; the electron barrier uses HSE06's edge with its spin–orbit shift, which lies at +0.19 eV from that one"]}, "run_times": ["starting structure from the learned potential PET-MAD, 2 runs (9 to 11 atoms): 20 s each on 16 vCPUs (AMD EPYC, Intel Xeon).", "r²SCAN+rVV10 relaxation in our DFT code, 2 runs (9 to 11 atoms): 37 to 77 s each on 16 vCPUs (AMD EPYC, Intel Xeon).", "r²SCAN+rVV10 single point in our DFT code, 2 runs (9 to 11 atoms): 14 to 25 s each on 16 vCPUs (AMD EPYC).", "r²SCAN+rVV10 single points on the whole and its two parts in our DFT code, 2 runs (9 to 11 atoms): 34 to 35 s each on 16 vCPUs (AMD EPYC)."]}